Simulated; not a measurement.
{"formula": "Ca3Mn2Ir2O12", "space_group": "P1", "property": "Bader charges", "method": {"name": "r²SCAN+U (U = 1.7 eV on Mn), with Bader's analysis of the density", "program": "our DFT code", "known_error": "In our tests on over 100 crystals, our DFT code's and VASP's mean charges of an element differed by 0.01 e in the median, and by about 0.3 e at most, in perchlorates, where our DFT code's match a calculation with all the electrons."}, "notes": ["Sites are numbered by element in the order of the structure's list, and are given only where an element's atoms differ by 0.05 e or more.", "A Bader charge is not an oxidation state: in a salt it's usually smaller, and in an alloy it also counts how the atoms share the space.", "Our own script averages the atoms' charges, and gives any maximum of the density on a bond between two like atoms of a non-metal or metalloid to those atoms.", "Electrons between the atoms, as in an electride, count as an atom's unless the density has a maximum there.", "The values leave out spin–orbit coupling.", "The remaining notes are on the crystal's structure and ground state.", "The magnetic orders were compared without spin–orbit coupling, which is strong on Ir, and can change which is lowest.", "r²SCAN+U can choose the wrong magnetic order, or give one to a crystal that really has none."], "caution": "The crystal's structure or ground state is in some doubt; see the notes after the results.", "structure": {"cell": {"a": 5.271, "b": 5.382, "c": 7.546, "alpha": 90.12, "beta": 90.05, "gamma": 90.73}, "sites": [["Ca", "1a", 0, 0, 0], ["Ca", "1a", 0.0189, 0.9006, 0.4987], ["Ca", "1a", 0.4945, 0.3981, 0.4999], ["Mn", "1a", 0.0066, 0.4502, 0.242], ["Mn", "1a", 0.5118, 0.9423, 0.7553], ["Ir", "1a", 0.0079, 0.4506, 0.7567], ["Ir", "1a", 0.5113, 0.944, 0.2416], ["O", "1a", 0.1011, 0.4373, 0.9993], ["O", "1a", 0.2124, 0.1541, 0.7095], ["O", "1a", 0.2132, 0.1528, 0.288], ["O", "1a", 0.2992, 0.6632, 0.6948], ["O", "1a", 0.2981, 0.6588, 0.3026], ["O", "1a", 0.4249, 0.9114, -0.0017], ["O", "1a", 0.59, 0.9748, 0.4984], ["O", "1a", 0.715, 0.2433, 0.2012], ["O", "1a", 0.7152, 0.2402, 0.7974], ["O", "1a", 0.8191, 0.7544, 0.2169], ["O", "1a", 0.8201, 0.7576, 0.7812], ["O", "1a", 0.923, 0.4606, 0.4996]], "relaxed_in": "r²SCAN+U (U = 1.7 eV on Mn)", "starting_structure": "a calculated one from the Materials Project"}, "values": {"mean_charges_e": {"Ca": 1.6, "Mn": 1.96, "Ir": 2.13, "O": -1.08}, "charges_of_unlike_sites_e": {"O1": -0.97, "O2": -1.14, "O3": -1.14, "O4": -1.09, "O5": -1.08, "O6": -0.99, "O7": -1.16, "O8": -1.04, "O9": -1.02, "O10": -1.09, "O11": -1.09, "O12": -1.17}, "mean_basin_volumes_Å3": {"Ca": 10.8, "Mn": 7.1, "Ir": 11.0, "O": 12.1}}, "ground_state": {"method": "r²SCAN+U", "program": "our DFT code", "energy_above_hull_meV_per_atom": 101, "magnetic_order": "ferrimagnetic"}, "notes_on_the_results": {"notes": ["The remaining notes are on the crystal's structure and ground state.", "The crystal comes out as a metal with its U, which suits insulators: a U favours moments, and an order of charges or orbitals that would open a gap can be missed."]}, "run_times": {"this_property": ["Our DFT code, r²SCAN+U single point with Bader charges (19 atoms, 432 k-points, spin-polarised): 3.6 min on 16 vCPUs (AMD EPYC)."]}}